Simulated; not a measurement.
{"material": "amorphous SiO₂/largely crystalline HfO₂ with an oxide layer of 50% Ce and 50% Te", "family": "dipole layers between amorphous silica and largely crystalline hafnia", "design": {"dopant": "Ce", "codopant": "Te", "share": 50}, "added_cations_1e14_per_cm2": {"Ce": 3.63, "Te": 3.63}, "method": "Learned potentials made this structure. NEP89 quenched the two films, and PET-MAD relaxed them, and then, with every mass set to 25 u, melted the middle of the stack at 5000 K, held it at 3200 K for 4.5 ps, cooled it to 1400 K in 9 ps and then to 100 K, and relaxed it. r²SCAN at 500 eV (PAW, Γ point, dipole correction) then relaxed it for up to 12 steps, towards 0.12 eV/Å. Atoms tagged 0 stayed where the potentials put them, and those tagged 2 moved as one body. The undoped stacks' and crystalline oxides' values were calculated beforehand in the DFT code, with the same PAW files. A threshold shift is the vacuum step of a blank, which is the same stack with a layer of HfO₂, less this stack's.", "check_against_measurements": "This method missed its check: for six elements, differences between mean shifts were 0.32 V off, where 0.25 was allowed and predicting no change gives 0.44. That supports a large change's direction, and not its size. The other quantities are unchecked. No measured shift was compared for Ce. No measured shift was compared for Te.", "limits": "There is no silicon channel, gate metal or fixed charge, and the layer was put at the interface by hand. The potentials have no explicit long-range electrostatics. PET-MAD's energies favour large dipoles more than r²SCAN's do, so it probably exaggerates differences between layers. The slab's free faces can set its gap. The melt's height is fixed by an assumed volume for each oxide, which the added thickness mostly repeats.", "note": "This is one small glass. Its step scatters from glass to glass by 0.6 to 1.2 V, depending on the layer, so only the mean of many is a prediction. A state's shares are as the DFT code divides it among the atoms, and another division would give other shares.", "zero_of_the_shifts": "The blank only adds HfO₂ to HfO₂, which should shift nothing, yet its vacuum step lies 0.26 ± 0.05 V from that of the stack with no layer, for an unknown cause. So the zero of these shifts is unsure by about that much, and those from the blank were mostly more negative than the measured ones.", "threshold_shift_of_all_cells_V": {"mean": -0.607, "standard_error": 0.07, "cells": 121, "mean_from_the_stack_with_no_layer": -0.352}, "r2SCAN": {"vacuum_step_hafnia_less_silica_eV": -0.268, "slab_gap_eV": 0.538, "highest_filled_state_shares": {"O": 0.96, "Si": 0.0, "Hf": 0.04, "Te": 0.0, "Ce": 0.0}, "lowest_empty_state_shares": {"O": 0.03, "Si": 0.0, "Hf": 0.0, "Te": 0.0, "Ce": 0.96}, "threshold_shift_V": -0.616, "largest_force_left_eV_per_angstrom": 0.108, "dopants": {"Ce": {"effective_coordination_number": 4.24, "oxygen_bond_angstrom": 2.169, "share_of_its_oxygens_on_Si": 0.25, "share_of_its_oxygens_on_Hf": 0.69}, "Te": {"effective_coordination_number": 3.43, "oxygen_bond_angstrom": 1.935, "share_of_its_oxygens_on_Si": 0.14, "share_of_its_oxygens_on_Hf": 0.57}}, "Si_O_Si_bridges": 46, "oxygens_on_one_Si": 6, "O_O_bonds": 0}, "structure_from_the_learned_potentials": {"cell_angstrom": [10.5, 10.5, 30.0], "elements": "O Si O O O O Si O O O Si O O Si O O Si Si Si O O Si O O O Si Si O Si O O O Si O O Si Si O O Si O Si O Si O O O O Si Si O O Si O O Si O O Si O O O O O O O Si O O O Si O O O Hf O O O O O Hf O O Hf O O Hf O O O Hf O O O Hf O O O Hf O Hf O O O O O O O O O O O Hf O O Hf Hf Hf O O Hf O O Hf Hf Hf Hf Hf Hf Hf O O O Hf Hf Hf O O O O O O Hf O Te O O O O Ce Te Ce O O O O Ce O O O O Ce O Te O O Te O", "tags": "010010001011001101110100101100110100100110001000000100100001011101101111112212221112112212212112212111222112122222112122222121222111111121111212111111111111111111111111", "positions_angstrom": [[7.891, 5.193, 6.633], [9.303, 1.793, 10.688], [6.822, 0.282, 8.363], [1.609, 0.13, 8.314], [1.947, 1.474, 10.578], [0.536, 1.276, 6.192], [8.693, 3.921, 7.297], [8.406, 7.182, 8.334], [2.826, 9.776, 12.079], [0.491, 7.145, 8.227], [8.955, 4.662, 10.417], [7.791, 1.797, 10.168], [2.058, 3.404, 5.683], [9.74, 7.282, 9.273], [9.76, 6.079, 10.382], [6.907, 9.108, 10.479], [4.563, 2.6, 8.572], [1.63, 9.295, 13.322], [3.442, 4.971, 12.017], [5.404, 6.334, 9.882], [5.439, 8.671, 8.066], [9.7, 9.368, 11.496], [3.94, 5.146, 5.544], [1.858, 6.798, 5.954], [3.032, 5.543, 10.537], [4.308, 0.776, 6.243], [6.176, 5.808, 11.239], [0.612, 8.953, 12.063], [6.03, 9.64, 9.217], [7.02, 7.79, 6.16], [4.962, 8.743, 12.098], [4.21, 1.432, 12.35], [7.302, 1.797, 8.629], [9.68, 8.737, 9.994], [4.41, 7.724, 5.799], [0.564, 7.515, 6.63], [6.8, 8.668, 12.113], [9.622, 7.086, 6.002], [4.414, 2.258, 5.494], [3.238, 2.167, 11.293], [9.538, 0.526, 11.659], [1.221, 1.483, 9.116], [6.127, 2.892, 8.67], [3.434, 6.524, 6.28], [1.691, 7.718, 13.831], [3.928, 3.719, 7.617], [5.436, 10.142, 5.886], [4.317, 1.161, 7.835], [8.194, 6.815, 6.754], [3.628, 3.622, 6.028], [8.135, 2.38, 7.345], [7.331, 2.508, 18.408], [0.884, 2.815, 6.612], [3.536, 6.479, 7.89], [10.144, 1.475, 9.354], [1.424, 10.497, 6.692], [8.848, 4.271, 8.858], [2.868, 0.084, 5.955], [5.616, 8.594, 6.45], [3.163, 10.428, 17.284], [0.703, 9.109, 6.373], [6.728, 7.016, 12.156], [2.692, 3.486, 12.087], [4.656, 10.185, 10.001], [10.112, 3.799, 6.524], [4.065, 2.75, 10.065], [3.815, 6.549, 9.495], [1.507, 2.741, 8.129], [7.451, 4.859, 10.97], [8.516, 8.764, 12.438], [3.839, 9.154, 10.964], [3.28, 7.99, 10.03], [6.378, 6.812, 15.471], [2.914, 9.844, 14.444], [10.036, 0.537, 22.976], [8.288, 9.921, 22.689], [1.487, 9.905, 19.438], [6.536, 9.599, 24.501], [8.287, 7.197, 22.497], [8.284, 1.948, 22.49], [4.607, 10.386, 13.507], [5.265, 1.05, 15.113], [6.533, 1.501, 20.864], [4.785, 8.451, 24.078], [9.35, 4.045, 15.088], [2.876, 2.522, 15.292], [1.285, 8.453, 24.082], [1.285, 4.674, 22.692], [0.377, 1.221, 18.186], [4.785, 9.922, 22.686], [8.285, 3.198, 24.076], [9.7, 7.836, 19.056], [8.286, 4.672, 22.69], [8.281, 1.31, 15.94], [1.172, 4.673, 20.102], [3.037, 1.906, 24.445], [3.04, 7.157, 24.454], [0.7, 5.532, 18.378], [6.536, 5.786, 22.98], [7.387, 9.237, 16.437], [9.982, 9.867, 18.898], [9.912, 0.6, 20.774], [4.783, 4.674, 22.69], [6.532, 7.158, 24.449], [6.535, 1.906, 24.443], [2.536, 3.044, 19.934], [8.066, 4.382, 19.759], [4.782, 7.198, 22.494], [10.17, 9.34, 16.908], [4.783, 1.948, 22.49], [10.032, 1.905, 24.448], [1.285, 9.923, 22.689], [3.035, 0.537, 22.974], [1.282, 7.2, 22.499], [5.383, 9.177, 18.06], [8.354, 2.07, 20.212], [8.287, 8.45, 24.08], [6.565, 4.438, 18.356], [3.034, 9.599, 24.502], [1.282, 1.95, 22.492], [4.784, 3.198, 24.075], [10.037, 9.597, 24.505], [10.033, 7.155, 24.458], [4.61, 6.35, 20.201], [10.035, 5.788, 22.983], [1.239, 1.484, 20.173], [1.284, 3.201, 24.078], [6.537, 0.535, 22.974], [3.034, 5.789, 22.982], [6.321, 7.586, 17.302], [7.322, 4.498, 16.404], [10.157, 5.752, 20.922], [3.886, 8.114, 19.97], [3.553, 9.845, 19.198], [8.432, 6.348, 20.172], [4.608, 2.308, 20.44], [6.535, 4.347, 24.503], [2.887, 5.592, 20.834], [9.144, 6.871, 15.822], [0.45, 10.063, 14.279], [7.64, 6.453, 18.282], [10.035, 4.346, 24.506], [0.098, 7.076, 17.29], [3.033, 4.347, 24.505], [9.385, 2.748, 16.562], [0.341, 2.138, 15.513], [6.53, 6.291, 20.858], [2.919, 5.504, 13.439], [6.578, 9.675, 13.471], [0.955, 4.048, 13.957], [2.671, 6.897, 15.214], [6.427, 0.647, 17.546], [5.178, 3.001, 17.065], [1.35, 5.63, 15.649], [5.072, 4.925, 12.061], [4.797, 1.022, 18.964], [1.568, 0.322, 16.246], [8.18, 0.266, 18.955], [3.147, 0.698, 20.836], [10.386, 3.064, 20.212], [5.107, 6.177, 18.201], [8.78, 9.594, 14.99], [1.819, 7.923, 16.655], [4.697, 2.9, 15.264], [9.62, 3.331, 11.185], [10.464, 5.226, 12.997], [7.895, 5.627, 14.994], [5.181, 4.101, 19.803]]}, "structure_after_r2SCAN": {"cell_angstrom": [10.5, 10.5, 30.0], "elements": "O Si O O O O Si O O O Si O O Si O O Si Si Si O O Si O O O Si Si O Si O O O Si O O Si Si O O Si O Si O Si O O O O Si Si O O Si O O Si O O Si O O O O O O O Si O O O Si O O O Hf O O O O O Hf O O Hf O O Hf O O O Hf O O O Hf O O O Hf O Hf O O O O O O O O O O O Hf O O Hf Hf Hf O O Hf O O Hf Hf Hf Hf Hf Hf Hf O O O Hf Hf Hf O O O O O O Hf O Te O O O O Ce Te Ce O O O O Ce O O O O Ce O Te O O Te O", "tags": "010010001011001101110100101100110100100110001000000100100001011101101111112212221112112212212112212111222112122222112122222121222111111121111212111111111111111111111111", "positions_angstrom": [[7.891, 5.193, 6.633], [9.295, 1.788, 10.676], [6.822, 0.282, 8.363], [1.609, 0.13, 8.314], [1.92, 1.5, 10.582], [0.536, 1.276, 6.192], [8.693, 3.921, 7.297], [8.406, 7.182, 8.334], [2.81, 9.814, 11.988], [0.491, 7.145, 8.227], [8.959, 4.664, 10.42], [7.783, 1.807, 10.166], [2.058, 3.404, 5.683], [9.74, 7.282, 9.273], [9.759, 6.083, 10.372], [6.908, 9.1, 10.46], [4.563, 2.6, 8.572], [1.615, 9.309, 13.214], [3.419, 4.998, 12.016], [5.397, 6.309, 9.854], [5.439, 8.671, 8.066], [9.678, 9.366, 11.45], [3.94, 5.146, 5.544], [1.858, 6.798, 5.954], [3.008, 5.583, 10.543], [4.308, 0.776, 6.243], [6.164, 5.787, 11.211], [0.616, 8.96, 11.943], [6.03, 9.64, 9.217], [7.02, 7.79, 6.16], [4.937, 8.73, 12.057], [4.178, 1.474, 12.321], [7.302, 1.797, 8.629], [9.638, 8.753, 9.946], [4.41, 7.724, 5.799], [0.564, 7.515, 6.63], [6.773, 8.654, 12.074], [9.622, 7.086, 6.002], [4.414, 2.258, 5.494], [3.204, 2.213, 11.279], [9.496, 0.513, 11.644], [1.221, 1.483, 9.116], [6.127, 2.892, 8.67], [3.434, 6.524, 6.28], [1.713, 7.729, 13.69], [3.928, 3.719, 7.617], [5.436, 10.142, 5.886], [4.317, 1.161, 7.835], [8.194, 6.815, 6.754], [3.628, 3.622, 6.028], [8.135, 2.38, 7.345], [7.161, 2.514, 18.037], [0.884, 2.815, 6.612], [3.536, 6.479, 7.89], [10.139, 1.468, 9.344], [1.424, 10.497, 6.692], [8.848, 4.271, 8.858], [2.868, 0.084, 5.955], [5.616, 8.594, 6.45], [3.162, 10.546, 16.946], [0.703, 9.109, 6.373], [6.711, 7.01, 12.106], [2.648, 3.529, 12.057], [4.668, 10.207, 9.986], [10.112, 3.799, 6.524], [4.041, 2.771, 10.049], [3.81, 6.548, 9.486], [1.507, 2.741, 8.129], [7.447, 4.842, 10.962], [8.505, 8.741, 12.401], [3.831, 9.165, 10.912], [3.287, 8.009, 9.97], [6.388, 6.971, 15.106], [2.875, 9.846, 14.344], [9.801, 0.581, 22.646], [8.054, 9.965, 22.359], [1.287, 10.094, 18.866], [6.302, 9.643, 24.171], [8.052, 7.242, 22.167], [8.049, 1.992, 22.16], [4.561, 10.402, 13.434], [5.222, 1.119, 14.964], [6.307, 1.605, 20.537], [4.55, 8.496, 23.748], [9.234, 4.092, 14.996], [2.774, 2.528, 15.029], [1.05, 8.498, 23.752], [1.05, 4.719, 22.362], [-0.051, 1.335, 17.828], [4.55, 9.966, 22.356], [8.05, 3.243, 23.746], [9.495, 7.86, 18.764], [8.051, 4.717, 22.36], [8.304, 1.246, 15.721], [0.958, 4.705, 19.851], [2.802, 1.95, 24.115], [2.805, 7.202, 24.124], [0.498, 5.538, 18.126], [6.301, 5.83, 22.65], [7.267, 9.267, 16.282], [9.712, 9.869, 18.636], [9.72, 0.595, 20.449], [4.548, 4.718, 22.36], [6.297, 7.202, 24.119], [6.3, 1.951, 24.113], [2.302, 3.064, 19.584], [7.804, 4.345, 19.468], [4.547, 7.243, 22.164], [9.993, 9.351, 16.633], [4.548, 1.992, 22.16], [9.797, 1.949, 24.118], [1.05, 9.967, 22.359], [2.8, 0.581, 22.644], [1.047, 7.245, 22.169], [5.214, 9.169, 17.775], [8.121, 2.152, 19.909], [8.052, 8.495, 23.75], [6.318, 4.432, 17.996], [2.799, 9.644, 24.172], [1.047, 1.994, 22.162], [4.549, 3.243, 23.745], [9.802, 9.642, 24.175], [9.798, 7.2, 24.128], [4.381, 6.371, 19.854], [9.8, 5.833, 22.653], [1.012, 1.536, 19.893], [1.049, 3.245, 23.748], [6.302, 0.58, 22.644], [2.799, 5.833, 22.652], [6.158, 7.573, 16.975], [6.964, 4.576, 16.025], [9.916, 5.781, 20.601], [3.592, 8.117, 19.578], [3.367, 9.884, 18.862], [8.187, 6.32, 19.851], [4.367, 2.368, 20.13], [6.3, 4.391, 24.173], [2.67, 5.62, 20.509], [9.066, 6.875, 15.575], [0.414, 10.084, 14.131], [7.45, 6.425, 17.954], [9.8, 4.39, 24.176], [-0.005, 7.083, 17.027], [2.798, 4.391, 24.175], [9.348, 2.67, 16.481], [0.314, 2.225, 15.378], [6.294, 6.322, 20.516], [2.916, 5.514, 13.448], [6.563, 9.697, 13.396], [0.817, 4.112, 13.89], [2.635, 6.951, 15.121], [6.225, 0.638, 17.295], [4.89, 3.107, 16.868], [1.278, 5.732, 15.549], [5.052, 4.918, 12.037], [4.633, 1.031, 18.719], [1.435, 0.32, 16.088], [7.936, 0.26, 18.705], [2.899, 0.712, 20.509], [10.163, 3.094, 19.946], [4.9, 6.206, 17.84], [8.66, 9.608, 14.829], [1.723, 8.035, 16.487], [4.565, 2.958, 15.046], [9.621, 3.322, 11.178], [10.34, 5.289, 12.903], [7.837, 5.614, 14.716], [4.942, 4.148, 19.474]]}, "run_times": ["melt and quench of 2 cells with the learned potential PET-MAD, 64 runs (168 atoms): 3,313 to 7,117 s each on 4 vCPUs (AMD EPYC).", "r²SCAN relaxation, 127 runs (168 atoms): 425 to 18,325 s each on 16 vCPUs (AMD EPYC, Intel Xeon).", "HSE06 single point, 4 runs (168 atoms): 764 to 3,109 s each on 16 vCPUs (AMD EPYC, Intel Xeon)."]}